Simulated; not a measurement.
{"formula": "BaPtBiSb", "space_group": "Cmcm", "property": "plasma frequency and Fermi velocity", "method": {"name": "r²SCAN+rVV10", "program": "The DFT code and BoltzTraP2 26.3.1", "known_error": "In our tests on 28 metals, its plasma frequencies missed the measured ones by 13% in the median and were mostly too high, most of all in the magnets Fe and FeSn, at 1.7 and 2.6 times the measured."}, "notes": ["BoltzTraP2 interpolated the bands from 1050 irreducible k-points. The sums over the Fermi surface are at 300 K, without spin–orbit coupling. The plasma frequency is Drude's, unscreened. All electrons are taken to have one mean free path λ, which isn't calculated. Correlations that make electrons heavier are left out."], "values": {"plasma_frequency_eV": 3.7, "rms_fermi_velocity_1e5_m_per_s": 6.9, "resistivity_times_mean_free_path_1e-16_ohm_m2": 25.8, "lowest_plasma_frequency_eV": 2.23, "highest_plasma_frequency_eV": 4.35, "resistivity_times_mean_free_path_along_best_axis_1e-16_ohm_m2": 18.8, "resistivity_times_mean_free_path_along_worst_axis_1e-16_ohm_m2": 60.6}, "structure": {"cell": {"a": 4.902, "b": 18.81, "c": 5.057}, "sites": [["Ba", "4c", 0, 0.1095, 0.25], ["Pt", "4c", 0, 0.3056, 0.25], ["Bi", "4c", 0, 0.4537, 0.25], ["Sb", "4c", 0, 0.7474, 0.25]], "relaxed_in": "r²SCAN+rVV10", "starting_structure": "a calculated one from the Open Quantum Materials Database"}, "ground_state": {"method": "r²SCAN+rVV10", "program": "dft", "energy_above_hull_meV_per_atom": 0, "magnetic_order": "none"}, "notes_on_the_results": {"notes": ["The plasma frequency is 4.35 eV along c, 4.15 along a and 2.23 along b, with a root mean square of 3.70. On their own k-mesh, these sums have 0.32 states per eV and atom at the Fermi level.", "The resistivity times λ is 18.8 × 10⁻¹⁶ Ω m² along c, 21.5 along a and 60.6 along b, with a harmonic mean of 25.8."]}, "run_times": {"this_property": ["r²SCAN+rVV10 single point with band energies, 7 runs (8 atoms, 216 k-points): from 8 s (bands at 68 k-points) to 36 s (bands at 1,050 k-points) on 16 vCPUs (AMD EPYC), summing to 2.1 min.", "BoltzTraP2, band interpolation and Boltzmann transport, 4 runs (8 atoms, 4 bands): from 4 s (68 irreducible k-points) to 8 s (1,050 irreducible k-points) on 4 vCPUs (AMD EPYC), summing to 21 s.", "Together these used 34 vCPU-minutes."]}}